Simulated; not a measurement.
{"formula": "KBCF6", "space_group": "P2_1/c", "property": "relaxed structure and formation energy", "method": {"name": "r²SCAN", "program": "dft", "known_error": "On oxides and halides in our tests, it missed measured formation enthalpies by 0.07 eV per atom and volumes by 1% on average. Its competing phases and elements may have used any of our builds. Put on one zero, their energies agreed within 0.13 meV per atom in nine of ten, but about one magnetic run in fifty ended in another state."}, "notes": ["A learned potential took the relaxation's first steps, and DFT finished it. No distortion of lower symmetry was looked for, except any that an order of spins or orbitals brings, so the crystal may be unstable against one.", "The hull is built from a list of measured and predicted phases of these elements, in the same method. Most of those were relaxed by a learned potential and then loosely by DFT, which in a few left the potential's cell as it was.", "A label such as F1 counts that element's sites, in the structure's order.", "Our list of phases has no other structure of this formula, so none was compared.", "The gap of a halide in r²SCAN is typically 25 to 35% too narrow, by our tests."], "structure": {"cell": {"a": 4.776, "b": 16.272, "c": 6.283, "beta": 102.85}, "sites": [["K", "4e", 0.1891, 0.1547, 0.226], ["B", "4e", 0.2769, 0.6618, 0.8431], ["C", "4e", 0.3844, 0.5814, 0.7266], ["F", "4e", 0.0298, 0.6946, 0.7057], ["F", "4e", 0.1983, 0.5168, 0.7066], ["F", "4e", 0.2206, 0.6379, 0.0441], ["F", "4e", 0.3581, 0.0522, 0.6653], ["F", "4e", 0.4118, 0.5969, 0.517], ["F", "4e", 0.5029, 0.2209, 0.6169]], "relaxed_in": "r²SCAN", "before_relaxation": {"source": "a measured one from the Crystallography Open Database", "space_group": "P2_1/c", "cell": {"a": 4.843, "b": 16.331, "c": 6.348, "beta": 101.89}, "sites": [["K", "4e", 0.1803, 0.1546, 0.2201], ["B", "4e", 0.2867, 0.6613, 0.849], ["C", "4e", 0.3852, 0.5825, 0.7263], ["F", "4e", 0.0492, 0.6959, 0.7151], ["F", "4e", 0.2029, 0.5196, 0.7034], ["F", "4e", 0.2241, 0.6365, 0.0421], ["F", "4e", 0.3683, 0.0511, 0.677], ["F", "4e", 0.4155, 0.5998, 0.5232], ["F", "4e", 0.4957, 0.2183, 0.6104]]}}, "values": {"formation_energy_eV_per_atom": -2.507, "energy_above_hull_meV_per_atom": 219, "cohesive_energy_eV_per_atom": 4.72, "band_gap_eV": 8.05, "gap_is_direct": false, "least_direct_gap_eV": 8.08, "density_g_per_cm3": 2.45, "volume_Å3_per_atom": 13.23, "magnetic_order": "none", "dimensions_of_bonding": 3, "is_polar": false, "nearest_neighbours_Å": {"C–F": 1.35, "B–F": 1.4, "K–F": 2.69}, "neighbours": {"K": "10 F at 2.69 to 3.17 Å [2 more F at 3.69 to 3.78 Å]", "B": "3 F (2 at 1.40 and 1 at 1.41 Å) and 1 C at 1.64 Å", "C": "3 F (1 at 1.35, 1 at 1.36 and 1 at 1.38 Å) and 1 B at 1.64 Å", "F1, F3 and F6": "1 B at 1.40 to 1.41 Å and 2 K at 2.69 to 2.88 Å", "F2": "1 C at 1.36 Å and 1 K at 2.79 Å", "F4": "1 C at 1.35 Å and 1 K at 3.17 Å", "F5": "1 C at 1.38 Å and 2 K at 2.85 and 3.08 Å"}, "shortest_distances_of_other_pairs_Å": {"K–B": 3.28}, "lowest_mixture_of_other_formulas": [{"formula": "KBF4", "space_group": "Pnma", "share_of_atoms": 0.667, "formation_energy_eV_per_atom": -3.254, "structure_is_from": "the Materials Project"}, {"formula": "CF4", "space_group": "C2/c", "share_of_atoms": 0.278, "formation_energy_eV_per_atom": -2.006, "structure_is_from": "the Materials Project"}, {"formula": "C", "share_of_atoms": 0.056}], "energy_above_that_mixture_meV_per_atom": 219}, "measured": ["Measured at an unlisted temperature: a = 4.843 Å, b = 16.331 Å, c = 6.348 Å and β = 101.89° (Brauer et al., Inorganic Chemistry 16, 2305, 1977; COD 4343743). The relaxed volume is 3.1% smaller. In the measured cell, the relaxed fractional coordinates put every atom within 0.11 Å of its measured place.", "Measured: volume 13.65 Å³/atom (diffraction)."], "notes_on_the_results": {"notes": ["The formation energy is relative to bcc K, α-rhombohedral B, graphite and F₂ molecules.", "The relaxed crystal is itself among the listed phases, one from the Materials Project, and the Materials Project or the COD lists a sample in its space group.", "No moments survive from a start with parallel spins.", "The band gap is indirect, from a point near k = (0.04, 0, −0.43) to Γ. The least direct gap lies at Γ. Here k is in the reciprocal axes of the conventional cell."]}, "run_times": {"relaxation_and_ground_state": ["The learned potential PET-MAD, first guess at the structure, which DFT may not use (36 atoms): 19 s on 4 vCPUs (AMD EPYC).", "r²SCAN single point, 2 runs (36 atoms): 15 s (20 k-points, spin-polarised) and 17 s (96 k-points) on 16 vCPUs (AMD EPYC).", "r²SCAN relaxation (36 atoms, 20 k-points, 6 steps): 16 s on 16 vCPUs (AMD EPYC).", "r²SCAN single point with band energies, 2 runs (36 atoms, 20 k-points): 8 s (bands at 21 k-points) and 17 s (bands at 57 k-points) on 16 vCPUs (AMD EPYC).", "Together these used 21 vCPU-minutes."]}}